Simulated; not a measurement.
{"material": "amorphous Hf₈₁Al₁₂Si₇ oxynitride with 9% N", "family": "amorphous high-κ oxides", "design": {"base": "Hf", "second": "Al", "second_percent": 12, "third": "Si", "third_percent": 7, "fourth": null, "fourth_percent": 0, "nitrogen": 9}, "nominal_atomic_percent": {"Al": 4.2, "Hf": 28.36, "N": 5.85, "O": 59.14, "Si": 2.45}, "method": "One cell of this glass, which learned potentials quenched from the melt and DFT then relaxed. One cell's values scatter about the glass's. Springs kept the hot anions from pairing. So fast a quench leaves more disorder than a real glass has, and the composition may really crystallise or unmix. VASP then calculated the cells in r²SCAN+rVV10 at one k-point, without spin. A cell counts as relaxed if no force is over 0.15 eV/Å. A learned potential proposes how the ions follow a strain or a field, and directions in which it slides are pinned. That can leave one cell's modulus a fifth too high. The moduli are Voigt's averages, an upper bound. Neighbours are counted within 1.32 times the cation's usual distance to its three nearest anions, and their means are over the cations. The mean bond length averages each kind of bond's median. The formation energy is from the elements' crystals and molecules, whose runs had their own cutoff and k-meshes, with no correction. The electrons' responses are plain r²SCAN's. The spectrum is of independent electrons on a finer mesh, with the empty bands raised by HSE06's shift. Tauc's line is fitted where α is 30,000 to 200,000 per cm, and no gap is given where it ends well below the cells' lowest transitions. The index is at 633 nm, from ε∞ in a finite field, with that spectrum's dispersion.", "check_against_measurements": {"summary": "Against measurements on dense films and bulk glasses of oxides and oxynitrides, this method's mean error, and its root-mean-square error in a change, were: density 1% low and 5% (45 cases); Young's modulus 18% low and 21% (29 cases); index 1% high and 3% (34 cases); dielectric constant κ 3% low and 37% (76 cases); Tauc gap 13% low and 23% (31 cases, and 1 with no value). Over amorphous materials of all sorts, they were 1% high and 2% for 50 bond lengths, and 1% high and 13% for 53 coordination numbers. No formation energy or thermal conductivity was compared.", "properties": {"density": {"bar": "met", "least_change_taken_as_resolved": "12%"}, "Young's modulus": {"bar": "missed, with an error in a change of 21% (23% among films), against a bar of 11% and 64% for predicting no change", "least_change_taken_as_resolved": "26%"}, "refractive index": {"bar": "missed, with an error in a change of 4.1% among films, against a bar of 3.5% and 19% for predicting no change", "least_change_taken_as_resolved": "7%"}, "dielectric constant κ": {"bar": "missed, with an error in a change of 37% (45% among films), against a bar of 15% and 90% for predicting no change", "least_change_taken_as_resolved": "57%"}, "Tauc gap": {"bar": "missed, with an error in a change of 23%, against a bar of 9% and 39% for predicting no change", "least_change_taken_as_resolved": "26%"}, "mean bond length": {"bar": "missed, with an error in a change of 2.7% among films, against a bar of 2% and 22% for predicting no change", "least_change_taken_as_resolved": "4%"}, "mean coordination number": {"bar": "missed, with an error in a change of 13% (15% among films), against a bar of 10% and 69% for predicting no change", "least_change_taken_as_resolved": "17%"}}}, "atoms_in_the_cell": {"Al": 4, "Hf": 28, "N": 6, "O": 59, "Si": 3}, "density_g_per_cm3": 8.556, "youngs_modulus_gpa": 157.651, "mean_coordination": 6.057, "mean_bond_length_angstrom": 2.061, "formation_energy_ev_per_atom": -3.391, "bulk_modulus_gpa": 138.662, "shear_modulus_gpa": 60.149, "failures": [], "structure_from_the_learned_potential": {"cubic_cell_side_angstrom": 10.675, "positions_angstrom": {"Al": [[7.098, 10.664, 9.489], [6.79, 1.6, 3.74], [8.538, 8.626, 0.921], [8.193, 4.366, 3.496]], "Hf": [[6.769, 4.634, 8.238], [4.464, 6.764, 8.663], [10.089, 7.249, 3.913], [1.18, 1.61, 7.766], [3.818, 10.124, 8.335], [9.335, 10.009, 7.183], [4.153, 0.982, 5.272], [8.332, 7.271, 8.752], [0.919, 2.949, 0.549], [3.623, 4.707, 5.832], [1.916, 4.597, 8.996], [0.533, 2.798, 4.66], [4.08, 8.352, 5.666], [9.026, 1.225, 1.684], [7.685, 9.122, 4.142], [4.52, 2.636, 9.437], [5.014, 6.279, 2.757], [1.014, 7.56, 7.257], [3.115, 9.429, 2.354], [0.621, 10.068, 10.178], [4.014, 2.595, 1.935], [2.006, 4.994, 2.719], [9.066, 2.585, 9.425], [1.223, 10.117, 5.19], [6.546, 6.425, 5.516], [9.448, 5.158, 0.576], [1.646, 7.161, 0.5], [9.856, 4.831, 6.715]], "N": [[0.856, 5.125, 0.477], [9.518, 3.054, 0.786], [3.977, 4.605, 2.461], [8.442, 4.596, 9.473], [1.541, 3.004, 2.577], [0.421, 3.021, 9.185]], "O": [[8.003, 5.893, 7.043], [5.317, 0.476, 9.218], [7.946, 1.195, 10.525], [8.981, 7.177, 10.671], [2.252, 0.375, 9.264], [7.976, 9.26, 8.67], [1.89, 4.579, 4.658], [8.745, 8.284, 2.593], [7.015, 9.313, 0.232], [0.045, 6.339, 5.681], [10.38, 1.418, 3.298], [2.908, 3.188, 0.008], [4.869, 10.129, 6.534], [9.602, 9.967, 0.662], [6.044, 2.664, 7.981], [2.696, 0.522, 6.733], [3.553, 9.852, 4.329], [1.988, 9.165, 0.722], [10.253, 0.587, 8.787], [2.876, 2.955, 8.144], [1.237, 10.071, 3.076], [4.262, 6.364, 4.758], [5.65, 4.844, 6.457], [6.472, 6.586, 9.031], [3.295, 7.327, 2.126], [2.905, 0.85, 1.975], [10.177, 9.064, 4.778], [7.806, 2.746, 2.932], [7.627, 0.201, 3.017], [0.373, 5.711, 8.175], [5.064, 1.609, 3.438], [5.87, 8.159, 4.287], [9.088, 5.488, 2.509], [0.593, 0.975, 1.05], [3.951, 2.841, 5.67], [6.64, 5.267, 3.778], [4.689, 8.529, 9.793], [4.878, 9.641, 1.539], [2.92, 6.268, 9.955], [4.907, 4.629, 9.158], [0.844, 6.828, 2.528], [5.435, 7.46, 6.899], [2.034, 8.151, 5.485], [9.477, 4.033, 4.759], [8.317, 3.231, 7.157], [7.859, 0.904, 7.938], [5.908, 7.174, 1.188], [9.646, 7.956, 7.421], [0.738, 8.104, 9.559], [0.653, 3.39, 6.608], [2.032, 1.311, 4.381], [0.736, 9.58, 7.202], [3.166, 8.269, 7.745], [6.609, 1.691, 5.525], [10.668, 1.002, 6.048], [2.928, 5.7, 7.431], [8.255, 7.21, 4.83], [7.908, 9.976, 5.837], [5.336, 2.465, 0.548]], "Si": [[5.563, 8.615, 0.526], [7.187, 2.03, 6.989], [1.346, 1.06, 2.673]]}}, "structure_relaxed_by_dft": {"cubic_cell_side_angstrom": 10.646, "positions_angstrom": {"Al": [[7.081, 10.621, 9.467], [6.772, 1.596, 3.722], [8.523, 8.599, 0.919], [8.172, 4.346, 3.499]], "Hf": [[6.743, 4.628, 8.227], [4.459, 6.742, 8.641], [10.07, 7.226, 3.911], [1.183, 1.608, 7.737], [3.807, 10.092, 8.306], [9.301, 9.979, 7.159], [4.136, 0.969, 5.247], [8.344, 7.223, 8.724], [0.92, 2.933, 0.541], [3.605, 4.692, 5.826], [1.911, 4.592, 8.975], [0.54, 2.805, 4.634], [4.062, 8.326, 5.645], [8.993, 1.211, 1.672], [7.691, 9.101, 4.141], [4.505, 2.619, 9.408], [5.011, 6.249, 2.754], [1.02, 7.536, 7.251], [3.091, 9.388, 2.349], [0.618, 10.046, 10.136], [4.005, 2.579, 1.919], [2.01, 4.998, 2.707], [9.034, 2.567, 9.388], [1.208, 10.094, 5.181], [6.531, 6.416, 5.508], [9.423, 5.141, 0.589], [1.632, 7.143, 0.491], [9.838, 4.81, 6.708]], "N": [[0.87, 5.104, 0.472], [9.487, 3.042, 0.778], [3.974, 4.578, 2.462], [8.43, 4.598, 9.442], [1.551, 2.996, 2.565], [0.417, 3.01, 9.15]], "O": [[7.985, 5.871, 7.019], [5.304, 0.474, 9.195], [7.92, 1.176, 10.502], [8.982, 7.156, 0.008], [2.25, 0.389, 9.242], [7.954, 9.215, 8.652], [1.881, 4.581, 4.641], [8.744, 8.26, 2.586], [7.002, 9.285, 0.239], [0.051, 6.315, 5.671], [10.35, 1.416, 3.294], [2.905, 3.17, 0.002], [4.864, 10.103, 6.519], [9.579, 9.936, 0.647], [6.027, 2.656, 7.96], [2.685, 0.505, 6.706], [3.546, 9.816, 4.31], [1.968, 9.143, 0.717], [10.214, 0.596, 8.758], [2.875, 2.959, 8.104], [1.219, 10.032, 3.072], [4.244, 6.351, 4.745], [5.615, 4.842, 6.454], [6.463, 6.572, 9.007], [3.275, 7.284, 2.127], [2.889, 0.837, 1.965], [10.105, 9.06, 4.78], [7.784, 2.74, 2.908], [7.602, 0.194, 3.008], [0.343, 5.706, 8.179], [5.048, 1.596, 3.419], [5.867, 8.137, 4.287], [9.079, 5.479, 2.532], [0.581, 0.965, 1.046], [3.935, 2.829, 5.635], [6.622, 5.242, 3.778], [4.679, 8.514, 9.756], [4.854, 9.618, 1.534], [2.913, 6.26, 9.928], [4.87, 4.623, 9.132], [0.834, 6.82, 2.511], [5.419, 7.447, 6.886], [2.011, 8.133, 5.457], [9.45, 4.012, 4.753], [8.299, 3.223, 7.143], [7.838, 0.9, 7.927], [5.878, 7.145, 1.174], [9.625, 7.936, 7.386], [0.742, 8.086, 9.507], [0.679, 3.39, 6.584], [2.028, 1.3, 4.374], [0.738, 9.56, 7.196], [3.151, 8.251, 7.714], [6.59, 1.705, 5.501], [10.636, 1.003, 6.039], [2.887, 5.713, 7.405], [8.241, 7.19, 4.824], [7.86, 9.984, 5.829], [5.349, 2.478, 0.541]], "Si": [[5.547, 8.595, 0.522], [7.168, 2.021, 6.968], [1.336, 1.053, 2.665]]}}, "run_times": ["melt and quench on the learned potential PET-MAD-S 1.6 (with VASP's single points, to correct its pressure), 6 runs (100 atoms): 7,026 to 7,503 s each on 4 vCPUs (AMD EPYC).", "r²SCAN+rVV10 relaxation in VASP, 6 runs (100 atoms): 392 to 1,104 s each on 16 vCPUs (AMD EPYC).", "r²SCAN response to a field in VASP, 4 runs (100 atoms): 985 to 2,535 s each on 16 vCPUs (AMD EPYC, Intel Xeon).", "r²SCAN+rVV10 force constants in VASP, 4 runs (100 atoms): 583 to 669 s each on 16 vCPUs (AMD EPYC).", "r²SCAN+rVV10 elastic constants in VASP, 6 runs (100 atoms): 869 to 2,304 s each on 16 vCPUs (AMD EPYC, Intel Xeon).", "HSE06 levels in VASP, 4 runs (100 atoms): 187 to 338 s each on 16 vCPUs (AMD EPYC, Intel Xeon).", "r²SCAN optical spectrum in VASP, 4 runs (100 atoms): 596 to 770 s each on 16 vCPUs (AMD EPYC, Intel Xeon)."]}